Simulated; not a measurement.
{"formula": "LiGe2VO6", "space_group": "P2_1/c", "property": "altermagnetism and spin splitting", "method": {"name": "r²SCAN+U (U = 1 eV on V)", "program": "dft", "known_error": "Its classing of a given order agreed with a second analysis for all 137 antiferromagnets in our tests, so it is as sure as the calculated order and structure."}, "notes": ["The remaining notes are on the crystal's structure and ground state.", "In our tests on oxides, the gap in r²SCAN with a U missed measured ones by 0.5 eV on average, and was about as often too wide as too narrow.", "r²SCAN+U can choose the wrong magnetic order, or give one to a crystal that really has none."], "values": {"is_altermagnet": false, "largest_spin_moment_within_a_sphere_μB": 1.5, "best_other_order_less_best_altermagnet_meV_per_magnetic_atom": -1.2}, "measured": ["Measured: ordered moment 1.14 μB (monoclinic pyroxene, antiferromagnetic, powder, for V, neutron scattering)."], "structure": {"cell": {"a": 9.865, "b": 8.745, "c": 5.391, "beta": 108.09}, "sites": [["Li", "4e", 0.2446, 0.0103, 0.2857], ["Ge", "4e", 0.0534, 0.1594, 0.7339], ["Ge", "4e", 0.4537, 0.1569, 0.7129], ["V", "4e", 0.2482, 0.6572, 0.2899], ["O", "4e", 0.1114, 0.1873, 0.4575], ["O", "4e", 0.1348, 0.503, 0.3938], ["O", "4e", 0.1343, 0.6671, 0.8867], ["O", "4e", 0.3596, 0.6651, 0.6847], ["O", "4e", 0.3799, 0.5212, 0.2061], ["O", "4e", 0.3831, 0.2083, 0.3808]], "relaxed_in": "r²SCAN+U (U = 1 eV on V)", "starting_structure": "a measured one from the Crystallography Open Database"}, "ground_state": {"method": "r²SCAN+U", "program": "dft", "energy_above_hull_meV_per_atom": 0, "magnetic_order": "antiferromagnetic"}, "notes_on_the_results": {"notes": ["In the calculated order, spins are opposed in all of the V–V pairs at 3.15 Å. The real crystal's pattern can be another.", "It isn't an altermagnet, since an inversion takes one spin's atoms to the other's, which makes the two spins' bands the same at every k-point. Of the orders that were searched, the best altermagnet lies 1.2 meV per V higher. That compares the best order of each sort on the structure and k-points of the search's rougher runs, and so leaves out what each gains by relaxing."]}}